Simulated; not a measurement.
{"formula": "Ca2CuAlO5", "space_group": "Ima2", "property": "plasma frequency and Fermi velocity", "method": {"name": "r²SCAN", "program": "The DFT code and BoltzTraP2 26.3.1", "known_error": "In our tests on 28 metals, its plasma frequencies missed the measured ones by 13% in the median and were mostly too high, most of all in the magnets Fe and FeSn, at 1.7 and 2.6 times the measured."}, "notes": ["BoltzTraP2 interpolated the bands from 783 irreducible k-points. The sums over the Fermi surface are at 300 K, without spin–orbit coupling. The plasma frequency is Drude's, unscreened. All electrons are taken to have one mean free path λ, which isn't calculated. Correlations that make electrons heavier are left out.", "These are the figures of the magnetic order that is given, and can change much with that order.", "The remaining notes are on the crystal's structure and ground state.", "Without a U, r²SCAN can turn an insulating oxide or halide with moments into a metal.", "r²SCAN can give a metal moments that are too large, or that the real one lacks, and can choose the wrong order."], "caution": "Some of these results are doubtful; see the notes after them.", "structure": {"cell": {"a": 14.141, "b": 5.62, "c": 5.269}, "sites": [["Ca", "8c", 0.1068, 0.034, 0], ["Cu", "4a", 0, 0, 0.4895], ["Al", "4b", 0.25, 0.5813, 0.0393], ["O", "4b", 0.25, 0.6431, 0.3729], ["O", "8c", 0.0156, 0.7456, 0.2426], ["O", "8c", 0.1451, 0.0692, 0.4675]], "relaxed_in": "r²SCAN", "starting_structure": "a calculated one from the Alexandria database"}, "values": {"plasma_frequency_eV": 0.49, "rms_fermi_velocity_1e5_m_per_s": 1.88, "resistivity_times_mean_free_path_1e-16_ohm_m2": 455, "lowest_plasma_frequency_eV": 0.25, "highest_plasma_frequency_eV": 0.65, "resistivity_times_mean_free_path_along_best_axis_1e-16_ohm_m2": 318, "resistivity_times_mean_free_path_along_worst_axis_1e-16_ohm_m2": 817}, "ground_state": {"method": "r²SCAN", "program": "dft", "energy_above_hull_meV_per_atom": 45, "magnetic_order": "antiferromagnetic"}, "notes_on_the_results": {"notes": ["The plasma frequency is 0.65 eV along c, 0.50 along b and 0.25 along a, with a root mean square of 0.49. On their own k-mesh, these sums have 0.031 states per eV and atom at the Fermi level.", "The resistivity times λ is 318 × 10⁻¹⁶ Ω m² along c, 450 along b and 817 along a, with a harmonic mean of 455.", "In this method it has few carriers, whose number rests on a slight overlap of the bands, so these figures are only rough."]}, "run_times": {"this_property": ["r²SCAN single point with band energies, 6 runs (18 atoms, 200 k-points, spin-polarised): from 41 s (bands at 121 k-points) to 2.0 min (bands at 392 k-points) on 16 vCPUs (AMD EPYC), summing to 8.4 min.", "BoltzTraP2, band interpolation and Boltzmann transport, 3 runs (18 atoms, 4 bands): from 3 s (121 irreducible k-points) to 4 s (783 irreducible k-points) on 4 vCPUs (AMD EPYC), summing to 10 s.", "Together these used 2.3 vCPU-hours."]}}